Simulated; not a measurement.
{"what": "Modifying a surface, as before an etch: added O, on bare ZrN(100)", "coverage": "8 O atoms in the cell, which is 9.5 per nm², or 1 for each (1×1) cell of the unreconstructed face", "series": "The coverage changes, through 1, 2, 4, 6, 8, 12, 16 and 24 in the cell.", "method": "Plane-wave PAW DFT in our DFT code, with a smooth cutoff centred on 570 eV, a shifted 4×4 mesh, a dipole correction, and Gaussian smearing of 0.2 eV, extrapolated to zero. Slabs and gases were relaxed in r²SCAN+rVV10. RPBE and rev-vdW-DF2 are single points on the r²SCAN+rVV10 structures and lattice, and of those only rev-vdW-DF2 has dispersion. The cell keeps the untreated lattice, so a modified layer can be strained. Energies have no zero-point, thermal or spin–orbit terms, and none is a barrier. Each slab's energy had a search for lower electronic states, spin-polarised ones included. Each gas is the lowest of a few shapes, in each functional's own lowest spin, which needn't be the measured ground state.", "starting_surface": "Zr₃₂N₃₂, over 83.8 Å². The slab was cut from the bulk crystal, with 4 atomic layers. The lowest 2 are held at the bulk's places.", "search": "Basin hopping with short anneals, on the learned potentials PET-MAD-XS and PET-MAD-S (1.6), which have no spin, tried 10,431 structures, with the added atoms on the surface, in its bonds and beneath it. From the lowest, 200 more were tried on another learned potential. The lowest structures on like materials, at a lower coverage (repeated at other sites), at a neighbouring coverage (after a further search) and with other added elements were also tried here, first on a learned potential. The structure shown was missed by this coverage's own search, and found by a further search from a neighbouring coverage's lowest. The surface's own atoms could move, but none was added or lost. A structure didn't count if a molecule had come off, if two like added atoms had bonded, if one lay among the held atoms, or if it stood over 6 Å above the starting top. DFT calculated 22 of them and relaxed 8, with PET-MAD-S choosing the optimiser's steps. DFT ranked them without spin, apart from the few that had a search for lower states, and then tried 19 of the others again with spin. The lowest in this cell needn't be the real surface's form, nor one that it can reach.", "known_errors": "This surface's values haven't been checked against measurements. On elemental metals, r²SCAN+rVV10 overbound 14 measured adatoms by a mean 12% of their bonds (0.41 eV), and RPBE erred by 5%. Against nine measured enthalpies of reactions among main-group gases, the bare electronic energies were off by a mean 2% (0.16 eV) in r²SCAN+rVV10, 8% in RPBE, 5% in rev-vdW-DF2 and 2% in HSE06. Against four of tungsten's fluorides, which also lack spin–orbit coupling, r²SCAN+rVV10 overbound by a mean 7% (0.9 eV). Removal energies haven't been checked against measurements, and aren't etch rates. They can jump by several eV between coverages, with how well the hole heals. Of about 1,600 whose remaining atoms another calculation also reached, a fifth were over 10% lower with the rest in its lowest known form. RPBE's removal energies can be far below the others'. In one test each on Si, TiN and HfO₂, relaxing the slabs in RPBE at its own volume raised them by 1, 5 and 19% (up to 0.65 eV), which closed under a fifth of that difference. A second search, twice as hard and from another seed, ended over 0.05 eV a cell above or below the first in 3 of 78 plain overlayers, and in 33 of 76 rebuilt layers. Those 33 differed by a median 3% of the mean reaction energy (0.04 eV), and four by over 10%. On the same structures and one k-point, VASP differed from our DFT code by a mean 0.7% in both 173 reaction energies (0.01 eV) and 100 removal energies (0.03 eV). Lower structures can still have been missed. A rebuilt layer's shift of levels depends on the structure that its search ended in, which all the methods share. In 76 such layers a second search moved it by a mean 22% (0.24 eV) in r²SCAN+rVV10, and by up to 2 eV, with a change of sign. It moved 78 plain overlayers' shifts by a mean 4%, and seven of those by 0.05 to 0.5 eV.", "doubts": ["Some of these results are doubtful; see the notes after them."], "lowest_structure_in_r²SCAN+rVV10": "Back bonds broken in the cell: 22. Added atoms that lie beneath a neighbour: 0. Atoms other than H, N, O, S and halogens that lie over 1.2 Å from the starting places that they best match: 6 Zr (up to 4.4 Å; 3 lifted by over 1.5 Å, and at most 4.4). New bonds among the surface's own atoms: 1 Zr–N.", "reaction_energies_eV (negative is downhill)": [{"reaction": "1/2 O₂(g) → O(surface)", "mean_from_the_starting_surface": {"r²SCAN+rVV10": -4.32, "RPBE": -3.75, "rev-vdW-DF2": -3.93}, "methods_on_its_sign": "they agree", "mean_from_6_to_8_in_the_cell": {"r²SCAN+rVV10": -4.17, "RPBE": -3.84, "rev-vdW-DF2": -3.78}}, {"reaction": "O(g) → O(surface)", "mean_from_the_starting_surface": {"r²SCAN+rVV10": -7.15, "RPBE": -6.64, "rev-vdW-DF2": -7.02}, "methods_on_its_sign": "they agree"}, {"reaction": "H₂O(g) → O(surface) + H₂(g)", "mean_from_the_starting_surface": {"r²SCAN+rVV10": -1.83, "RPBE": -1.38, "rev-vdW-DF2": -1.51}, "methods_on_its_sign": "they agree"}], "taking_off_an_atom": {"about": "The energy to take one atom of the surface into the gas, alone or with ligands from within 5 Å. PET-MAD-S ranked up to 12 unlike atoms that have enough within that reach, mostly with only their own and the nearest others, and DFT relaxed what the easiest of those left behind. That had no further search, so each value is an upper bound on its reaction's energy in this cell. A lone atom was taken from a modified site. Bonds and moves are net changes, since a like atom can drop into the hole. Only these products were tried.", "from_this_surface": [{"leaves_as": "Zr(g)", "its_unpaired_electrons_in_r²SCAN+rVV10": 4, "energy_eV": {"r²SCAN+rVV10": 10.86, "RPBE": 9.72, "rev-vdW-DF2": 11.41}, "methods_on_the_sign": "they agree", "bonds_cut": {"Zr–N": 5, "Zr–O": 1}, "atoms_tried": 9, "largest_move_of_the_rest_Å": 0.48}, {"leaves_as": "ZrO₂(g)", "its_unpaired_electrons_in_r²SCAN+rVV10": 0, "energy_eV": {"r²SCAN+rVV10": 9.67, "RPBE": 7.43, "rev-vdW-DF2": 8.95}, "methods_on_the_sign": "they agree", "bonds_cut": {"Zr–N": 1, "Zr–O": 4}, "its_ligands": "It had 2 of its 2 ligands already.", "atoms_tried": 9, "largest_move_of_the_rest_Å": 0.48}, {"leaves_as": "NO(g)", "its_unpaired_electrons_in_r²SCAN+rVV10": 1, "energy_eV": {"r²SCAN+rVV10": 9.59, "RPBE": 7.96, "rev-vdW-DF2": 8.77}, "methods_on_the_sign": "they agree", "bonds_cut": {"Zr–N": 3, "Zr–O": 2}, "net_bonds_gained_by_the_rest": {"Zr–N": 1}, "its_ligands": "It had none of its 1 ligand, and took 1 from other atoms.", "atoms_tried": 8, "largest_move_of_the_rest_Å": 0.8}], "from_the_starting_surface": [{"leaves_as": "Zr(g)", "its_unpaired_electrons_in_r²SCAN+rVV10": 4, "energy_eV": {"r²SCAN+rVV10": 8.88, "RPBE": 8.31, "rev-vdW-DF2": 9.48}, "methods_on_the_sign": "they agree", "bonds_cut": {"Zr–N": 5}, "atoms_tried": 1, "largest_move_of_the_rest_Å": 0.18}]}, "the_modified_layer": {"about": "All in r²SCAN+rVV10, as means over each group. For the surface's own atoms, two numbers are the values before and after the modification. Bonds are judged by distance. A back bond joins two of the starting surface's atoms, other than H and terminal groups, and counts as broken once it's 25% longer or another atom has gone into it. ICOHP (more negative for a stronger covalent bond, and not a bond energy) and the bond order ICOBI come from our DFT code's own, still provisional projection, and compare only between bonds of the same elements. Bader's charges are left out where their basins are in doubt. Löwdin's depend on the projection, and show only trends.", "added_atoms": [{"atoms": "4 O, bonded to 3 Zr", "height_over_those_Å": 0.67, "Bader_charge_e": -1.35, "Löwdin_charge_e": -0.75, "O–Zr": {"length_Å": 2.135, "range_Å": [2.04, 2.27], "ICOHP_eV": -4.36, "ICOBI": 0.58}}, {"atoms": "4 O, bonded to 2 Zr", "height_over_those_Å": 0.72, "Bader_charge_e": -1.27, "Löwdin_charge_e": -0.68, "O–Zr": {"length_Å": 1.975, "range_Å": [1.93, 2.01], "ICOHP_eV": -6.54, "ICOBI": 0.93}}], "lowest_and_highest_added_atom_over_the_starting_top_Å": [1.93, 2.24], "mean_distance_to_the_nearest_like_added_atom_Å": {"O": 2.81}, "the_surface's_atoms": [{"atoms": "4 Zr, bonded to 1 O of the added atoms", "rise_Å": 0.15, "Bader_charge_e": [1.99, 2.39], "change_of_Löwdin_charge_e": 0.31, "back_bonds_an_atom": {"before": 5.0, "kept": 5.0}, "kept_back_bonds": {"to": "N", "length_Å": [2.268, 2.259], "ICOHP_eV": [-3.69, -3.83], "ICOBI": [0.581, 0.557]}}, {"atoms": "2 Zr, bonded to 2 O of the added atoms", "rise_Å": 1.29, "Bader_charge_e": [1.99, 2.46], "change_of_Löwdin_charge_e": 0.47, "back_bonds_an_atom": {"before": 5.0, "kept": 2.0, "broken": 3.0}, "kept_back_bonds": {"to": "N", "length_Å": [2.293, 2.074], "ICOHP_eV": [-3.58, -5.68], "ICOBI": [0.554, 0.886]}}, {"atoms": "3 lifted Zr, bonded to 4 O of the added atoms", "rise_Å": 2.81, "Bader_charge_e": [1.97, 2.49], "change_of_Löwdin_charge_e": 0.54, "back_bonds_an_atom": {"before": 5.3, "kept": 1.0, "broken": 4.3}, "kept_back_bonds": {"to": "N", "length_Å": [2.31, 2.034], "ICOHP_eV": [-3.38, -6.01], "ICOBI": [0.515, 1.046]}}], "broken_back_bonds_in_the_cell": 22}, "levels_eV": {"work_function_before_and_after": {"r²SCAN+rVV10": [2.29, 3.54], "RPBE": [2.13, 3.44], "rev-vdW-DF2": [2.72, 3.88]}, "its_change": {"r²SCAN+rVV10": 1.25, "RPBE": 1.31, "rev-vdW-DF2": 1.15}}, "other_structures": {"others_that_r²SCAN+rVV10_relaxed_to_within_0.01_to_0.2_eV_a_cell": 0, "some_with_other_sites_or_bonds (which needn't be the next lowest)": [{"r²SCAN+rVV10_energy_above_this_one_eV_a_cell": 0.77, "added_atoms": "5 O bonded to 3 Zr; 2 O bonded to 2 Zr; 1 O bonded to 3 Zr, with at least one of those over 0.6 Å above it. Broken bonds of the surface's own: 21. New ones: 7."}, {"r²SCAN+rVV10_energy_above_this_one_eV_a_cell": 0.85, "added_atoms": "4 O bonded to 2 Zr; 4 O bonded to 3 Zr. Broken bonds of the surface's own: 16. New ones: 4."}]}, "structure": {"about": "Relaxed in r²SCAN+rVV10, in Cartesian Å, and without its 32 deepest atoms.", "cell": [[9.154, 0.0, 0.0], [0.0, 9.154, 0.0], [0.0, 0.0, 26.0]], "added": ["O 2.25 2.02 11.15", "O 4.42 4.41 11.09", "O 0.20 4.70 11.08", "O 6.99 6.61 11.02", "O 6.39 2.30 11.01", "O 4.24 0.19 10.93", "O 0.12 8.78 10.87", "O 2.03 6.96 10.85"], "others": ["Zr 4.41 2.42 10.95", "Zr 2.22 9.01 10.85", "Zr 8.95 6.63 10.75", "Zr 1.12 3.33 10.07", "Zr 5.60 5.62 10.05", "Zr 6.86 2.39 9.10", "N 4.61 2.12 8.93", "Zr 4.75 9.05 8.91", "N 9.04 2.16 8.85", "N 2.28 8.98 8.84", "Zr 8.96 9.13 8.84", "Zr 2.32 6.49 8.81", "N 2.34 4.36 8.79", "N 4.45 6.89 8.78", "N 6.62 4.43 8.76", "N 0.11 6.91 8.75", "N 6.85 0.17 8.69", "Zr 3.56 3.31 7.55", "Zr 6.81 4.54 6.74", "Zr 0.09 2.49 6.71", "Zr 2.35 0.02 6.67", "N 4.59 9.03 6.65", "N 9.15 9.14 6.62", "N 2.27 6.93 6.61", "Zr 9.14 6.73 6.61", "Zr 4.57 6.79 6.58", "N 7.05 2.32 6.56", "Zr 6.82 0.08 6.54", "N 2.21 2.15 6.49", "N 6.87 6.84 6.48", "N 8.97 4.60 6.46", "N 4.67 4.67 6.43"]}, "notes_on_the_results": {"doubts": ["In r²SCAN+rVV10 the work function of the slab's held back has moved by -0.36 eV (13%), so the slab is thin for this layer."]}, "run_times": ["r²SCAN+rVV10 relaxation of the starting surface in our DFT code, with other functionals' single points (64 atoms): 1,320 s on 16 vCPUs (AMD EPYC).", "r²SCAN+rVV10 relaxations of a gas in our DFT code, with other functionals' single points, 7 runs (1 to 3 atoms): 29 to 800 s each on 8 vCPUs (AMD EPYC, AMD EPYC 9755, Intel Xeon).", "relaxations with the treatment undone, on the learned potential PET-MAD-S (1.6): 32 s on 32 vCPUs (AMD EPYC 9755).", "r²SCAN+rVV10 relaxations of the surfaces that products leave behind, in our DFT code, with other functionals' single points, 2 runs (63 to 70 atoms): 654 to 3,762 s each on 32 vCPUs (AMD EPYC 9755, Intel Xeon).", "basin hopping on the learned potentials PET-MAD-XS and PET-MAD-S (1.6), 3 runs (72 atoms): 1,013 to 1,422 s each on 16 vCPUs (AMD EPYC, Intel Xeon).", "random changes to structures, with no calculation: 6 s on 4 vCPUs (Intel Xeon).", "relaxations with a learned potential, and not DFT, 6 runs (72 atoms): 1 to 24 s each on one shared H100.", "r²SCAN+rVV10 relaxations of a coverage's candidates in our DFT code, with other functionals' single points, 4 runs (72 atoms): 1,292 to 4,873 s each on 32 vCPUs (AMD EPYC, AMD EPYC 9755, Intel Xeon)."]}